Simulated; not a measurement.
{"material": "amorphous B₆₁Si₂₄H₁₅ at 1.886 g/cm³", "family": "covalent amorphous films", "design": {"base": "B", "second": "H", "second_percent": 15, "third": "Si", "third_percent": 24, "fourth": null, "fourth_percent": 0, "packing": 83}, "nominal_atomic_percent": {"B": 61.0, "H": 15.0, "Si": 24.0}, "method": "One cell of this glass, which learned potentials quenched from the melt and DFT then relaxed. One cell's values scatter about the glass's. Springs hindered gas molecules from forming while it was hot, and where there is Si they also hinder any O from bonding to C or H. The density is an input. So fast a quench leaves far more dangling bonds than a real film has, and the composition may really crystallise or unmix. VASP then calculated the cells in r²SCAN+rVV10 at one k-point, without spin. A cell counts as relaxed if no force is over 0.15 eV/Å. A learned potential proposes how the ions follow a strain or a field, and directions in which it slides are pinned. That can leave one cell's modulus a fifth too high. The moduli are Voigt's averages, an upper bound. Neighbours are counted within 0.4 Å of the sum of their covalent radii but not across four-membered rings, and their means are over the atoms other than hydrogen. The mean bond length averages each kind of bond's median, and leaves out bonds to hydrogen. The formation energy is from the elements' crystals and molecules, whose runs had their own cutoff and k-meshes, with no correction. The electrons' responses are plain r²SCAN's. The spectrum is of independent electrons on a finer mesh, with the empty bands raised by HSE06's shift. The index is at 633 nm, from ε∞ in a finite field, with that spectrum's dispersion. A defect's absorption can pull a cell's index below √ε∞.", "check_against_measurements": {"summary": "Against measurements on deposited films, at their measured densities, this method's mean error, and its root-mean-square error in a change, were: Young's modulus 15% high and 31% (9 cases, and 4 with no value); index 31% high and 76% (10 cases, and 7 with no value); dielectric constant κ 4% low and 23% (13 cases, and 1 with no value). Over amorphous materials of all sorts, they were 1% high and 2% for 50 bond lengths, and 1% high and 13% for 53 coordination numbers. The index did no better than predicting no change. No formation energy or thermal conductivity was compared.", "properties": {"Young's modulus": {"bar": "missed, with an error in a change of 31%, against a bar of 22% and 143% for predicting no change", "least_change_taken_as_resolved": "37%"}, "dielectric constant κ": {"bar": "missed, with an error in a change of 23%, against a bar of 15% and 40% for predicting no change", "least_change_taken_as_resolved": "27%"}, "mean bond length": {"bar": "missed, with an error in a change of 2.7% among films, against a bar of 2% and 22% for predicting no change", "least_change_taken_as_resolved": "4%"}, "mean coordination number": {"bar": "missed, with an error in a change of 13% (15% among films), against a bar of 10% and 69% for predicting no change", "least_change_taken_as_resolved": "17%"}}, "failed": {"refractive index": "an error in a change of 76%, against a bar of 3.5% and 18% for predicting no change"}}, "atoms_in_the_cell": {"B": 69, "H": 17, "Si": 28}, "density_g_per_cm3": 1.886, "youngs_modulus_gpa": 126.506, "mean_coordination": 5.464, "mean_bond_length_angstrom": 1.934, "formation_energy_ev_per_atom": 0.188, "pressure_gpa": -3.282, "bulk_modulus_gpa": 64.682, "shear_modulus_gpa": 53.877, "failures": [], "structure_from_the_learned_potential": {"cubic_cell_side_angstrom": 11.091, "positions_angstrom": {"B": [[6.545, 10.574, 5.684], [1.959, 7.316, 3.919], [0.662, 6.821, 8.356], [2.574, 4.815, 5.35], [6.809, 3.494, 1.347], [9.156, 1.548, 6.707], [5.273, 4.841, 4.214], [4.106, 10.582, 8.011], [3.796, 5.04, 6.712], [1.353, 9.855, 10.122], [3.824, 7.743, 3.92], [4.216, 10.663, 9.724], [0.739, 5.088, 7.932], [2.962, 10.176, 10.662], [8.138, 9.973, 5.926], [8.93, 6.832, 4.646], [2.482, 10.586, 7.403], [10.462, 7.726, 7.434], [5.474, 4.95, 5.96], [10.463, 4.944, 6.547], [4.698, 6.22, 3.336], [1.73, 6.488, 5.506], [5.332, 2.854, 1.687], [8.858, 5.256, 7.336], [5.013, 6.478, 6.597], [4.589, 9.953, 0.156], [7.492, 1.856, 4.258], [9.967, 3.969, 5.065], [1.496, 1.681, 10.285], [3.184, 0.99, 10.419], [8.042, 0.23, 3.331], [2.719, 9.677, 8.911], [5.399, 4.364, 0.75], [2.481, 2.045, 8.694], [6.916, 5.218, 0.964], [7.921, 4.383, 2.178], [3.037, 6.43, 2.888], [6.308, 1.216, 5.574], [10.167, 4.383, 8.22], [3.383, 1.061, 7.401], [5.564, 6.668, 4.871], [10.917, 5.571, 9.353], [6.458, 0.236, 4.098], [0.4, 0.259, 10.068], [10.107, 7.18, 9.093], [7.64, 2.221, 6.068], [0.407, 6.411, 6.63], [3.531, 4.814, 3.589], [4.125, 3.96, 5.297], [9.655, 6.613, 6.343], [1.742, 0.144, 0.031], [1.879, 5.558, 3.929], [2.733, 7.928, 5.34], [9.459, 10.937, 6.353], [8.726, 6.946, 7.907], [0.66, 1.411, 8.795], [4.214, 1.097, 8.912], [10.128, 1.02, 5.328], [0.976, 10.644, 8.465], [9.201, 5.68, 9.032], [7.482, 9.903, 4.322], [9.289, 10.615, 4.511], [9.334, 1.316, 3.808], [7.646, 0.469, 6.829], [8.94, 5.282, 5.529], [9.152, 2.442, 5.159], [1.64, 0.99, 7.482], [4.415, 7.854, 5.733], [3.259, 6.879, 6.666]], "H": [[5.506, 0.214, 3.385], [2.831, 6.549, 1.713], [1.232, 2.646, 10.931], [0.768, 8.89, 10.473], [9.964, 7.915, 10.016], [1.133, 7.988, 3.381], [9.942, 7.387, 4.295], [10.368, 0.172, 10.451], [8.235, 8.932, 6.478], [10.097, 9.848, 4.076], [5.196, 1.775, 8.999], [8.035, 0.106, 2.144], [4.924, 10.672, 1.065], [7.318, 0.341, 7.975], [1.486, 11.074, 1.28], [4.166, 8.72, 3.323], [0.202, 5.213, 10.429]], "Si": [[3.641, 4.012, 1.685], [1.843, 1.225, 2.374], [9.991, 2.367, 8.367], [10.894, 9.686, 7.081], [5.321, 9.434, 6.782], [4.293, 1.861, 5.693], [5.179, 8.132, 0.295], [0.936, 1.416, 5.67], [6.447, 7.516, 7.824], [8.992, 3.145, 0.9], [6.149, 6.813, 1.983], [0.227, 4.329, 3.342], [2.697, 4.124, 8.307], [8.038, 4.935, 10.424], [4.463, 4.649, 9.991], [1.883, 9.71, 5.713], [4.73, 6.923, 9.487], [7.221, 7.781, 4.08], [6.475, 3.728, 9.058], [0.916, 3.692, 5.638], [10.673, 2.206, 2.426], [3.758, 1.784, 1.101], [7.118, 4.067, 6.77], [9.173, 5.214, 3.456], [2.658, 0.477, 4.432], [2.616, 7.618, 8.482], [8.212, 2.458, 9.961], [6.481, 3.38, 3.38]]}}, "structure_relaxed_by_dft": {"cubic_cell_side_angstrom": 11.091, "positions_angstrom": {"B": [[6.525, 10.535, 5.671], [1.937, 7.349, 3.961], [0.655, 6.845, 8.35], [2.563, 4.802, 5.347], [6.791, 3.553, 1.369], [9.162, 1.538, 6.682], [5.281, 4.856, 4.203], [4.143, 10.602, 8.041], [3.802, 5.015, 6.703], [1.397, 9.853, 10.12], [3.836, 7.749, 3.956], [4.272, 10.741, 9.767], [0.738, 5.115, 7.935], [2.998, 10.177, 10.685], [8.151, 9.955, 5.896], [8.895, 6.783, 4.671], [2.543, 10.579, 7.408], [10.466, 7.751, 7.43], [5.476, 4.932, 5.948], [10.503, 4.932, 6.557], [4.694, 6.239, 3.322], [1.711, 6.484, 5.513], [5.292, 2.968, 1.698], [8.88, 5.267, 7.333], [5.018, 6.468, 6.581], [4.618, 10.052, 0.23], [7.442, 1.817, 4.231], [10.016, 3.941, 5.087], [1.466, 1.683, 10.281], [3.166, 1.05, 10.415], [8.01, 0.23, 3.32], [2.775, 9.692, 8.948], [5.405, 4.371, 0.7], [2.456, 2.056, 8.714], [6.942, 5.267, 0.969], [7.932, 4.358, 2.198], [3.027, 6.481, 2.924], [6.302, 1.193, 5.555], [10.182, 4.391, 8.222], [3.425, 1.09, 7.433], [5.546, 6.688, 4.86], [10.92, 5.592, 9.357], [6.401, 0.168, 4.096], [0.405, 0.22, 10.055], [10.096, 7.196, 9.086], [7.629, 2.187, 6.04], [0.393, 6.416, 6.623], [3.518, 4.85, 3.629], [4.125, 3.951, 5.312], [9.657, 6.641, 6.321], [1.748, 0.161, 0.041], [1.864, 5.598, 3.956], [2.731, 7.925, 5.402], [9.446, 10.892, 6.334], [8.738, 6.959, 7.883], [0.645, 1.399, 8.793], [4.246, 1.132, 8.935], [10.12, 1.0, 5.319], [0.968, 10.646, 8.452], [9.209, 5.685, 9.017], [7.428, 9.881, 4.31], [9.261, 10.598, 4.503], [9.272, 1.306, 3.804], [7.653, 0.442, 6.801], [8.981, 5.246, 5.557], [9.189, 2.42, 5.184], [1.659, 0.979, 7.476], [4.41, 7.852, 5.762], [3.249, 6.812, 6.676]], "H": [[5.444, 0.148, 3.387], [2.8, 6.619, 1.747], [1.146, 2.625, 10.945], [0.838, 8.873, 10.493], [9.958, 7.932, 10.011], [1.099, 8.02, 3.441], [9.934, 7.11, 4.107], [10.38, 0.115, 10.467], [8.237, 8.882, 6.4], [10.067, 9.845, 4.036], [5.213, 1.825, 9.046], [7.997, 0.09, 2.129], [4.866, 10.846, 1.113], [7.317, 0.316, 7.948], [1.468, 10.989, 1.29], [4.176, 8.745, 3.385], [0.204, 5.268, 10.444]], "Si": [[3.58, 4.062, 1.763], [1.767, 1.134, 2.379], [9.991, 2.365, 8.343], [10.894, 9.695, 7.07], [5.332, 9.405, 6.792], [4.304, 1.848, 5.695], [5.149, 8.238, 0.318], [0.932, 1.336, 5.632], [6.507, 7.549, 7.82], [8.974, 3.094, 0.872], [6.138, 6.814, 1.979], [0.224, 4.349, 3.305], [2.691, 4.113, 8.303], [8.078, 4.959, 10.429], [4.501, 4.725, 9.913], [1.865, 9.699, 5.759], [4.84, 7.0, 9.483], [7.198, 7.784, 4.089], [6.557, 3.8, 9.046], [0.956, 3.603, 5.539], [10.635, 2.173, 2.424], [3.585, 1.925, 1.079], [7.109, 4.017, 6.741], [9.18, 5.178, 3.476], [2.686, 0.414, 4.412], [2.595, 7.64, 8.456], [8.185, 2.386, 9.935], [6.488, 3.379, 3.378]]}}, "run_times": ["melt and quenches on learned NEPs in LAMMPS, and an anneal on PET-MAD-S 1.6, 6 runs (113 to 114 atoms): 7,537 to 7,847 s each on 4 vCPUs (AMD EPYC).", "r²SCAN+rVV10 relaxation in VASP, 6 runs (113 to 114 atoms): 432 to 885 s each on 16 vCPUs (AMD EPYC, Intel Xeon).", "r²SCAN response to a field in VASP, 4 runs (113 atoms): 1,053 to 2,085 s each on 16 vCPUs (AMD EPYC, Intel Xeon).", "r²SCAN+rVV10 force constants in VASP, 3 runs (113 atoms): 537 to 912 s each on 16 vCPUs (AMD EPYC).", "r²SCAN+rVV10 elastic constants in VASP, 6 runs (113 to 114 atoms): 506 to 4,805 s each on 16 vCPUs (AMD EPYC, Intel Xeon).", "HSE06 levels in VASP, 4 runs (113 atoms): 57 to 208 s each on 16 vCPUs (AMD EPYC, Intel Xeon).", "r²SCAN optical spectrum in VASP, 4 runs (113 atoms): 275 to 368 s each on 16 vCPUs (AMD EPYC).", "r²SCAN response to a field in VASP (again, by damped steps, as the Born charges had missed their sum rule) (113 atoms): 1,843 s on 16 vCPUs (Intel Xeon).", "r²SCAN+rVV10 force constants in VASP, with no result: 218 s on 16 vCPUs (Intel Xeon).", "r²SCAN response to a field in VASP (again, by damped steps, as the Born charges had missed their sum rule), with no result: 6,126 s on 16 vCPUs (AMD EPYC)."]}